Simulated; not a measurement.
{"formula": "YPdPtAu", "space_group": "Pmmm", "property": "optical response and colour of a metal", "method": {"name": "r²SCAN", "program": "dft", "known_error": "In our tests on 21 metals, its reflectance near 633 nm missed the measured one by 4 percentage points in the median, but by 19 to 28 in copper, TiN and AuAl₂, and in an earlier test by 38 in VN."}, "notes": ["The spectrum is that of independent particles, without local fields or spin–orbit coupling. The free electrons' damping isn't calculated, but taken as 0.1 eV. The transitions between bands are smeared by 0.1 eV, and their lifetimes, which would smooth peaks and dips, are left out.", "A reflectance is a flat surface's at normal incidence, and the colour is that of its mirror reflection in daylight. They and ε are means over polarisations. The film is free-standing and has that mean ε, and the sunlight is AM1.5G. The sphere is far smaller than the wavelength, and a value for a range is a mean over photon energy. The dip is the lowest clear local minimum from 390 to 750 nm, and its place is only rough.", "r²SCAN puts the filled d bands of Au too high, so any transitions from them begin too low, in a true metal by some tenths of an eV.", "The lowest plasmon is taken as the first energy at which ε₁ rises through zero with an ε₂ under 2, or under 5 if that zero is sharp. The strongest peak of energy loss can lie far higher. Over 8 eV ε₁ often grazes zero, so the plasmon can be many eV wide, and another zero could have counted. Its energy hasn't been tested against measurement."], "values": {"unscreened_plasma_energy_of_free_electrons_eV": 3.17, "least_unscreened_plasma_energy_over_polarisations_eV": 2.97, "polarisation_of_plasmon_and_onset": "along c", "lowest_plasmon_eV": 12.55, "interband_onset_eV": null, "reflectance_percent": {"450 nm": 57, "550 nm": 57, "633 nm": 59, "650 nm": 59}, "permittivity_at_633_nm": {"ε1": 3.1, "ε2": 30}, "dip_in_reflectance": {"wavelength_nm": 580, "reflectance_percent": 55}, "interband_ε2": {"0.5 eV": 8.2, "0.75 eV": 17, "1 eV": 25, "1.25 eV": 29, "1.5 eV": 36, "2 eV": 28, "3 eV": 18, "5 eV": 9.0}, "colour_CIELAB": {"L*": 81, "a*": -1, "b*": 0, "C*": 1}, "sunlight_absorbed_by_an_opaque_piece_percent": 43, "daylight_through_a_10_nm_film_percent": 15, "width_of_hyperbolic_range_eV": 0.0, "absorption_of_a_small_sphere_in_water_um2_per_um3": {"400 to 700 nm": 11, "700 to 1350 nm": 2.8}, "mean_interband_ε2_from_800_to_2500_nm": 24}, "structure": {"cell": {"a": 4.004, "b": 4.199, "c": 4.234}, "sites": [["Y", "1a", 0, 0, 0], ["Pd", "1f", 0.5, 0.5, 0], ["Pt", "1d", 0.5, 0, 0.5], ["Au", "1g", 0, 0.5, 0.5]], "relaxed_in": "r²SCAN", "starting_structure": "a calculated one from the Alexandria database"}, "ground_state": {"method": "r²SCAN", "program": "dft", "energy_above_hull_meV_per_atom": 0, "magnetic_order": "none"}, "notes_on_the_results": {"notes": ["The free electrons' plasma energy is 3.17 eV (3.0 along a, 3.0 along b and 3.5 along c). The plasmon is given for light polarised along c, where the crystal conducts best. That polarisation's ε₁ first rises through zero at 0.60 eV, but with an ε₂ of 15 that is too damped to count as a plasmon. The lowest zero that is sharp, or has little loss, is the plasmon at 12.55 eV.", "Up to 8 eV, the mean ε₂ of the transitions between bands has a local peak of 36 at 1.6 eV. For light polarised along c, the ε₂ of the transitions between bands is already over 1 at 0.3 eV, the lowest energy that is looked at, so no onset is given. A clear window, in which it stays under 1 just above the plasmon, is looked for only where the plasmon lies under 5 eV.", "At 633 nm, by axis, ε is 7.7 + 29i along a, 2.7 + 30i along b and −1.1 + 31i along c. Depending on the polarisation, it reflects 56% along a, 59% along b and 61% along c, a contrast of 5 points.", "The absorption of a small sphere of it in water has no strong, clear peak between 0.5 and 5 eV, but rises to 57 μm² per μm³ by 5 eV. The sphere's plasmon needs ε₁ near −3.5 and a small ε₂.", "From 3.77 eV to 4.33 eV, ε₁ is negative for one polarisation and positive for another, and that is the widest of several such stretches. But to count as hyperbolic it has to be larger in size than ε₂ in both, and no such range is 0.05 eV wide. Within that stretch it comes nearest at 3.96 eV, where ε is −0.84 + 14i along a, −4.3 + 9.1i along b and 1.3 + 10i along c."]}, "run_times": {"this_property": ["r²SCAN single point with independent-particle optics (4 atoms, 864 k-points, 432-point k-mesh for the optics, 71 bands, k·p interpolation between the k-points): 43 s on 4 vCPUs (AMD EPYC)."]}}